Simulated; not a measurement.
{"series": "F going under Ti₅Si₃(0001)", "what_changes": "the coverage", "about": "These values are gathered from the members' own records, and the series may have further members that aren't given here. A pair of members is compared in the methods that have both. The methods disagree on it if two put it in opposite orders, each by more than any stated margin, and it's otherwise too close to tell if one is within that margin. Signs are counted likewise. A percentage is null where the mean size is within the margin. Agreement between methods doesn't show that they're right.", "quantities": [{"quantity": "the shallow state's energy over that on the face, in eV", "methods_and_checks": ["Plane-wave PAW DFT in VASP 6.6.1, with its usual datasets at 450 eV. rev-vdW-DF2 made the structures, from the proposals of the learned potential PET-MAD. RPBE, BEEF-vdW and r²SCAN+rVV10 are single points on those, with all lengths scaled to each one's own lattice. The face is an ideal one, in a small cell with no other defect, and energies are electronic unless they say otherwise. The shallow zone is the first 2 to 3 Å under the face, and the deep one the next as many. The values are for one atom going under, while any others stay on the face. Our check against measurements, mostly quoted ones, had only lone atoms in pure metals, with no halogen and only two on a lattice site. It added the interstitials' zero-point energies. For the deepest H's energy against the enthalpy of solution in the bulk, in 14 cases (H), rev-vdW-DF2 was off by a mean 0.11 eV (24% of their mean size), and by 21% in the changes between them, which met our mark. The first figure is 42% in RPBE, 52% in BEEF-vdW and 23% in r²SCAN+rVV10. For the face's state against the deepest, beside the enthalpy of segregation, in 15 cases (C, S, Si and H), rev-vdW-DF2 was off by a mean 0.29 eV (23% of their mean size), and by 56% in the changes between them, which missed our mark. The first figure is 25% in RPBE, 25% in BEEF-vdW and 30% in r²SCAN+rVV10. Those on a lattice site were off by 0.70 eV (50%) and 0.75 eV (79%), against measurements that we had marked beforehand as weak. For the barriers against measured ones, most of which are of diffusion in the bulk and were set beside the inner hop's, in 15 cases (C, H, N and O), rev-vdW-DF2 was off by a mean 0.24 eV (18% of their mean size), and by 34% in the changes between them, which missed our mark. The first figure is 17% in RPBE, 19% in BEEF-vdW and 19% in r²SCAN+rVV10."], "members": [{"member": "2.1 on each nm²", "note": "The state on the face wasn't fully relaxed, and has a force of 0.03 eV/Å. The shallow state wasn't fully relaxed, and has a force of 0.13 eV/Å.", "rev-vdW-DF2": 1.41, "RPBE": 1.68, "BEEF-vdW": 1.53, "r²SCAN+rVV10": 1.45}, {"member": "4.2 on each nm²", "note": "The shallow state may be a magnet, as its test with spin gave no usable energy.", "rev-vdW-DF2": 0.69, "RPBE": 1.13, "BEEF-vdW": 0.83, "r²SCAN+rVV10": 0.61}, {"member": "10.4 on each nm²", "note": "The state on the face isn't the lowest that was found. A structure with one of the layer's guests under the face lies 1.28 eV lower, in rev-vdW-DF2 on the structures' mesh, and such structures weren't sought for themselves.", "rev-vdW-DF2": -1.32, "RPBE": -1.08, "BEEF-vdW": -1.26, "r²SCAN+rVV10": -1.37}], "agreement": {"margin": 0.05, "all methods": {"on_each_member's_sign": {"agree": 3, "disagree": 0}, "on_each_pair's_order": {"agree": 3, "disagree": 0}}, "RPBE against rev-vdW-DF2": {"on_each_member's_sign": {"agree": 3, "disagree": 0}, "on_each_pair's_order": {"agree": 3, "disagree": 0}, "mean_difference": 0.317, "mean_absolute_difference_as_percent_of_the_mean_size": 27.8, "mean_absolute_difference_in_changes_between_members_as_percent_of_their_mean_size": 7.3}, "BEEF-vdW against rev-vdW-DF2": {"on_each_member's_sign": {"agree": 3, "disagree": 0}, "on_each_pair's_order": {"agree": 3, "disagree": 0}, "mean_difference": 0.107, "mean_absolute_difference_as_percent_of_the_mean_size": 9.4, "mean_absolute_difference_in_changes_between_members_as_percent_of_their_mean_size": 2.9}, "r²SCAN+rVV10 against rev-vdW-DF2": {"on_each_member's_sign": {"agree": 3, "disagree": 0}, "on_each_pair's_order": {"agree": 3, "disagree": 0}, "mean_difference": -0.03, "mean_absolute_difference_as_percent_of_the_mean_size": 5.0, "mean_absolute_difference_in_changes_between_members_as_percent_of_their_mean_size": 4.4}}}, {"quantity": "the deep state's energy over that on the face, in eV", "methods_and_checks": ["Plane-wave PAW DFT in VASP 6.6.1, with its usual datasets at 450 eV. rev-vdW-DF2 made the structures, from the proposals of the learned potential PET-MAD. RPBE, BEEF-vdW and r²SCAN+rVV10 are single points on those, with all lengths scaled to each one's own lattice. The face is an ideal one, in a small cell with no other defect, and energies are electronic unless they say otherwise. The shallow zone is the first 2 to 3 Å under the face, and the deep one the next as many. The values are for one atom going under, while any others stay on the face. Our check against measurements, mostly quoted ones, had only lone atoms in pure metals, with no halogen and only two on a lattice site. It added the interstitials' zero-point energies. For the deepest H's energy against the enthalpy of solution in the bulk, in 14 cases (H), rev-vdW-DF2 was off by a mean 0.11 eV (24% of their mean size), and by 21% in the changes between them, which met our mark. The first figure is 42% in RPBE, 52% in BEEF-vdW and 23% in r²SCAN+rVV10. For the face's state against the deepest, beside the enthalpy of segregation, in 15 cases (C, S, Si and H), rev-vdW-DF2 was off by a mean 0.29 eV (23% of their mean size), and by 56% in the changes between them, which missed our mark. The first figure is 25% in RPBE, 25% in BEEF-vdW and 30% in r²SCAN+rVV10. Those on a lattice site were off by 0.70 eV (50%) and 0.75 eV (79%), against measurements that we had marked beforehand as weak. For the barriers against measured ones, most of which are of diffusion in the bulk and were set beside the inner hop's, in 15 cases (C, H, N and O), rev-vdW-DF2 was off by a mean 0.24 eV (18% of their mean size), and by 34% in the changes between them, which missed our mark. The first figure is 17% in RPBE, 19% in BEEF-vdW and 19% in r²SCAN+rVV10."], "members": [{"member": "2.1 on each nm²", "note": "The state on the face wasn't fully relaxed, and has a force of 0.03 eV/Å. The shallow state wasn't fully relaxed, and has a force of 0.13 eV/Å.", "rev-vdW-DF2": 1.18, "RPBE": 1.44, "BEEF-vdW": 1.28, "r²SCAN+rVV10": 1.18}, {"member": "4.2 on each nm²", "note": "The shallow state may be a magnet, as its test with spin gave no usable energy.", "rev-vdW-DF2": 0.05, "RPBE": 0.52, "BEEF-vdW": 0.21, "r²SCAN+rVV10": -0.02}, {"member": "10.4 on each nm²", "note": "The state on the face isn't the lowest that was found. A structure with one of the layer's guests under the face lies 1.28 eV lower, in rev-vdW-DF2 on the structures' mesh, and such structures weren't sought for themselves.", "rev-vdW-DF2": -0.95, "RPBE": -0.58, "BEEF-vdW": -0.82, "r²SCAN+rVV10": -1.0}], "agreement": {"margin": 0.05, "all methods": {"on_each_member's_sign": {"agree": 2, "disagree": 0, "too_close_to_tell": 1}, "on_each_pair's_order": {"agree": 3, "disagree": 0}}, "RPBE against rev-vdW-DF2": {"on_each_member's_sign": {"agree": 2, "disagree": 0, "too_close_to_tell": 1}, "on_each_pair's_order": {"agree": 3, "disagree": 0}, "mean_difference": 0.367, "mean_absolute_difference_as_percent_of_the_mean_size": 50.5, "mean_absolute_difference_in_changes_between_members_as_percent_of_their_mean_size": 9.9}, "BEEF-vdW against rev-vdW-DF2": {"on_each_member's_sign": {"agree": 2, "disagree": 0, "too_close_to_tell": 1}, "on_each_pair's_order": {"agree": 3, "disagree": 0}, "mean_difference": 0.13, "mean_absolute_difference_as_percent_of_the_mean_size": 17.9, "mean_absolute_difference_in_changes_between_members_as_percent_of_their_mean_size": 2.8}, "r²SCAN+rVV10 against rev-vdW-DF2": {"on_each_member's_sign": {"agree": 2, "disagree": 0, "too_close_to_tell": 1}, "on_each_pair's_order": {"agree": 3, "disagree": 0}, "mean_difference": -0.04, "mean_absolute_difference_as_percent_of_the_mean_size": 5.5, "mean_absolute_difference_in_changes_between_members_as_percent_of_their_mean_size": 3.3}}}, {"quantity": "the barrier from the face to the shallow state, in eV", "methods_and_checks": ["Plane-wave PAW DFT in VASP 6.6.1, with its usual datasets at 450 eV. rev-vdW-DF2 made the structures, from the proposals of the learned potential PET-MAD. RPBE, BEEF-vdW and r²SCAN+rVV10 are single points on those, with all lengths scaled to each one's own lattice. The face is an ideal one, in a small cell with no other defect, and energies are electronic unless they say otherwise. The shallow zone is the first 2 to 3 Å under the face, and the deep one the next as many. The values are for one atom going under, while any others stay on the face. Our check against measurements, mostly quoted ones, had only lone atoms in pure metals, with no halogen and only two on a lattice site. It added the interstitials' zero-point energies. For the deepest H's energy against the enthalpy of solution in the bulk, in 14 cases (H), rev-vdW-DF2 was off by a mean 0.11 eV (24% of their mean size), and by 21% in the changes between them, which met our mark. The first figure is 42% in RPBE, 52% in BEEF-vdW and 23% in r²SCAN+rVV10. For the face's state against the deepest, beside the enthalpy of segregation, in 15 cases (C, S, Si and H), rev-vdW-DF2 was off by a mean 0.29 eV (23% of their mean size), and by 56% in the changes between them, which missed our mark. The first figure is 25% in RPBE, 25% in BEEF-vdW and 30% in r²SCAN+rVV10. Those on a lattice site were off by 0.70 eV (50%) and 0.75 eV (79%), against measurements that we had marked beforehand as weak. For the barriers against measured ones, most of which are of diffusion in the bulk and were set beside the inner hop's, in 15 cases (C, H, N and O), rev-vdW-DF2 was off by a mean 0.24 eV (18% of their mean size), and by 34% in the changes between them, which missed our mark. The first figure is 17% in RPBE, 19% in BEEF-vdW and 19% in r²SCAN+rVV10."], "members": [{"member": "2.1 on each nm²", "note": "The state on the face wasn't fully relaxed, and has a force of 0.03 eV/Å. The shallow state wasn't fully relaxed, and has a force of 0.13 eV/Å.", "rev-vdW-DF2": 1.93, "RPBE": 2.03, "BEEF-vdW": 2.01, "r²SCAN+rVV10": 2.01}, {"member": "4.2 on each nm²", "note": "The shallow state may be a magnet, as its test with spin gave no usable energy.", "rev-vdW-DF2": 1.59, "RPBE": 1.66, "BEEF-vdW": 1.62, "r²SCAN+rVV10": 1.67}, {"member": "10.4 on each nm²", "note": "The state on the face isn't the lowest that was found. A structure with one of the layer's guests under the face lies 1.28 eV lower, in rev-vdW-DF2 on the structures' mesh, and such structures weren't sought for themselves.", "rev-vdW-DF2": 1.11, "RPBE": 0.92, "BEEF-vdW": 0.95, "r²SCAN+rVV10": 1.2}], "agreement": {"margin": 0.05, "all methods": {"on_each_member's_sign": {"agree": 3, "disagree": 0}, "on_each_pair's_order": {"agree": 3, "disagree": 0}}, "RPBE against rev-vdW-DF2": {"on_each_member's_sign": {"agree": 3, "disagree": 0}, "on_each_pair's_order": {"agree": 3, "disagree": 0}, "mean_difference": -0.00667, "mean_absolute_difference_as_percent_of_the_mean_size": 7.8, "mean_absolute_difference_in_changes_between_members_as_percent_of_their_mean_size": 35.4}, "BEEF-vdW against rev-vdW-DF2": {"on_each_member's_sign": {"agree": 3, "disagree": 0}, "on_each_pair's_order": {"agree": 3, "disagree": 0}, "mean_difference": -0.0167, "mean_absolute_difference_as_percent_of_the_mean_size": 5.8, "mean_absolute_difference_in_changes_between_members_as_percent_of_their_mean_size": 29.3}, "r²SCAN+rVV10 against rev-vdW-DF2": {"on_each_member's_sign": {"agree": 3, "disagree": 0}, "on_each_pair's_order": {"agree": 3, "disagree": 0}, "mean_difference": 0.0833, "mean_absolute_difference_as_percent_of_the_mean_size": 5.4, "mean_absolute_difference_in_changes_between_members_as_percent_of_their_mean_size": 1.2}}}, {"quantity": "the barrier from the shallow state to the deep state, in eV", "methods_and_checks": ["Plane-wave PAW DFT in VASP 6.6.1, with its usual datasets at 450 eV. rev-vdW-DF2 made the structures, from the proposals of the learned potential PET-MAD. RPBE, BEEF-vdW and r²SCAN+rVV10 are single points on those, with all lengths scaled to each one's own lattice. The face is an ideal one, in a small cell with no other defect, and energies are electronic unless they say otherwise. The shallow zone is the first 2 to 3 Å under the face, and the deep one the next as many. The values are for one atom going under, while any others stay on the face. Our check against measurements, mostly quoted ones, had only lone atoms in pure metals, with no halogen and only two on a lattice site. It added the interstitials' zero-point energies. For the deepest H's energy against the enthalpy of solution in the bulk, in 14 cases (H), rev-vdW-DF2 was off by a mean 0.11 eV (24% of their mean size), and by 21% in the changes between them, which met our mark. The first figure is 42% in RPBE, 52% in BEEF-vdW and 23% in r²SCAN+rVV10. For the face's state against the deepest, beside the enthalpy of segregation, in 15 cases (C, S, Si and H), rev-vdW-DF2 was off by a mean 0.29 eV (23% of their mean size), and by 56% in the changes between them, which missed our mark. The first figure is 25% in RPBE, 25% in BEEF-vdW and 30% in r²SCAN+rVV10. Those on a lattice site were off by 0.70 eV (50%) and 0.75 eV (79%), against measurements that we had marked beforehand as weak. For the barriers against measured ones, most of which are of diffusion in the bulk and were set beside the inner hop's, in 15 cases (C, H, N and O), rev-vdW-DF2 was off by a mean 0.24 eV (18% of their mean size), and by 34% in the changes between them, which missed our mark. The first figure is 17% in RPBE, 19% in BEEF-vdW and 19% in r²SCAN+rVV10."], "members": [{"member": "2.1 on each nm²", "note": "The state on the face wasn't fully relaxed, and has a force of 0.03 eV/Å. The shallow state wasn't fully relaxed, and has a force of 0.13 eV/Å.", "rev-vdW-DF2": 1.71, "RPBE": 1.51, "BEEF-vdW": 1.7, "r²SCAN+rVV10": 1.78}, {"member": "4.2 on each nm²", "note": "The shallow state may be a magnet, as its test with spin gave no usable energy.", "rev-vdW-DF2": 1.56, "RPBE": 1.4, "BEEF-vdW": 1.58, "r²SCAN+rVV10": 1.79}, {"member": "10.4 on each nm²", "note": "The state on the face isn't the lowest that was found. A structure with one of the layer's guests under the face lies 1.28 eV lower, in rev-vdW-DF2 on the structures' mesh, and such structures weren't sought for themselves.", "rev-vdW-DF2": 1.42, "RPBE": 1.38, "BEEF-vdW": 1.43, "r²SCAN+rVV10": 1.46}], "agreement": {"margin": 0.05, "all methods": {"on_each_member's_sign": {"agree": 3, "disagree": 0}, "on_each_pair's_order": {"agree": 1, "disagree": 0, "too_close_to_tell": 2}}, "RPBE against rev-vdW-DF2": {"on_each_member's_sign": {"agree": 3, "disagree": 0}, "on_each_pair's_order": {"agree": 2, "disagree": 0, "too_close_to_tell": 1}, "mean_difference": -0.133, "mean_absolute_difference_as_percent_of_the_mean_size": 8.5, "mean_absolute_difference_in_changes_between_members_as_percent_of_their_mean_size": 55.2}, "BEEF-vdW against rev-vdW-DF2": {"on_each_member's_sign": {"agree": 3, "disagree": 0}, "on_each_pair's_order": {"agree": 3, "disagree": 0}, "mean_difference": 0.00667, "mean_absolute_difference_as_percent_of_the_mean_size": 0.9, "mean_absolute_difference_in_changes_between_members_as_percent_of_their_mean_size": 10.3}, "r²SCAN+rVV10 against rev-vdW-DF2": {"on_each_member's_sign": {"agree": 3, "disagree": 0}, "on_each_pair's_order": {"agree": 2, "disagree": 0, "too_close_to_tell": 1}, "mean_difference": 0.113, "mean_absolute_difference_as_percent_of_the_mean_size": 7.2, "mean_absolute_difference_in_changes_between_members_as_percent_of_their_mean_size": 65.5}}}]}